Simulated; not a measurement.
{"formula": "Li4Dy3BiS8", "space_group": "R-3m", "property": "effective masses", "method": {"name": "r²SCAN without spin–orbit coupling or phonons, as the bare bands' conductivity masses, averaged over each edge's carriers at 300 K", "program": "Our DFT code and BoltzTraP2 26.3.1", "known_error": "Without spin–orbit coupling, masses in compounds of Tl, Pb, Bi, Po or At can be far off, and in our tests on two lead chalcogenides were about four times the measured ones or more."}, "notes": ["A carrier's mass is the harmonic mean over directions.", "The distance to the next band is the least at one k-point, among the states within 0.1 eV of the edge.", "Spin–orbit coupling on its heavy atoms can change the masses markedly.", "Real 4f levels, which are left out, can lie within the gap, and then take the place of a band edge.", "The calculated cell is nearly 4 copies of a smaller one. That folds the bands, so the next band can be the same one, brought from another wavevector.", "The remaining notes are on the crystal's structure and ground state.", "Dy is calculated as trivalent, with its 4f electrons held in the core, so their moment and levels are left out. Its PAW file is pslibrary's, regenerated with an added f projector that was set by agreement with VASP.", "Without spin–orbit coupling, the gap in r²SCAN of a compound of Pb, Bi or Po can be far wider than the real one, as it is in PbTe and Bi₂Te₃.", "With spin–orbit coupling a gap in r²SCAN is usually too narrow, so it needn't be nearer the real one than the gap without.", "The ground state's values with spin–orbit coupling are our DFT code's without it, plus the changes that VASP finds in r²SCAN, since our DFT code can't add it with our PAW files that hold 4f electrons in the core."], "caution": "The crystal's structure or ground state is in some doubt; see the notes after the results.", "structure": {"cell": {"a": 7.851, "c": 18.594}, "sites": [["Li", "3a", 0, 0, 0], ["Li", "9e", 0.5, 0, 0], ["Dy", "9d", 0.5, 0, 0.5], ["Bi", "3b", 0, 0, 0.5], ["S", "6c", 0, 0, 0.2493], ["S", "18h", 0.1635, 0.8365, 0.0824]], "relaxed_in": "r²SCAN", "starting_structure": "a calculated one from the Alexandria database"}, "values": {"electron_mass_mₑ": 0.59, "electron_masses_by_direction_mₑ": {"in the ab plane": 0.54, "along c": 0.69}, "electron_density_of_states_mass_mₑ": 0.95, "effective_density_of_conduction_states_at_300_K_per_cm3": 2.3e+19, "distance_to_the_next_conduction_band_eV": 0.0, "hole_mass_mₑ": 0.74, "hole_masses_by_direction_mₑ": {"in the ab plane": 0.62, "along c": 1.2}, "hole_density_of_states_mass_mₑ": 2.2, "effective_density_of_valence_states_at_300_K_per_cm3": 8e+19, "distance_to_the_next_valence_band_eV": 0.67}, "ground_state": {"method": "r²SCAN", "program": "our DFT code", "energy_above_hull_meV_per_atom": 3, "magnetic_order_without_4f_moments": "none"}, "notes_on_the_results": {"notes": ["Two bands meet at the conduction bottom, to within 5 meV.", "The remaining notes are on the crystal's structure and ground state.", "The ground state's band edges weren't searched for again with spin–orbit coupling, so its gap with that may be too wide."]}, "run_times": {"this_property": ["Our DFT code, r²SCAN single point with band energies (16 atoms, 3×3×3 k-mesh, bands at 28 k-points): 17 s on 4 vCPUs (Intel Xeon).", "Our DFT code, r²SCAN single point with band energies, 4 runs (16 atoms, 3×3×3 k-mesh): from 9 s (bands at 158 k-points) to 44 s (bands at 320 k-points) on 16 vCPUs (Intel Xeon), summing to 1.7 min.", "BoltzTraP2, band interpolation and Boltzmann transport (16 atoms, 4 bands, 404 irreducible k-points): 3 s on 4 vCPUs (AMD EPYC).", "Together these used 29 vCPU-minutes."]}}